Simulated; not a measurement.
{"material": "perovskite SrSnO₃, as a (111) film at +2% biaxial strain", "wanted": "its permittivity, soft modes and gap, as a capacitor's dielectric", "series": ["perovskite SrMO₃, as a (111) film at +2% biaxial strain: M changes", "perovskite SrSnO₃, as a (hkl) film at +2% biaxial strain: the film's plane changes", "perovskite ASnO₃, as a (111) film at +2% biaxial strain: A changes", "perovskite SrSnO₃, as a (111) film under biaxial strain: the strain changes"], "method": "Plane-wave PAW DFT in VASP 6.6.1 (a patched build, r10), at 0 K and without spin, in a neutral periodic cell, Sr₄Sn₄O₁₂. It has a cutoff of 600 eV, mostly the GW potentials, a correction for Pulay stress, and 16 k-points, moved a quarter of a step off Γ. The learned potential PET-MAD searched for distortions from 33 shaken starts, and PBEsol relaxed its lowest 3 minima and went on from the lowest. Each functional relaxed the atoms and the lattice itself, and went on downhill wherever a vibration at Γ was unstable, alone or with a strain, whose stiffness was taken from the learned potential. So only distortions with this cell's period were tried. The film is a bulk cell with no surfaces, which can stretch and shear out of its plane. Its strain is counted from the stress-free cell's lattice in the same functional, made cubic at its own volume, and is positive in tension. Force constants are by central differences: along all 57 directions in PBEsol, and along the soft and polar ones (11 in r²SCAN+rVV10 and 11 in the LDA) in the others, with PBEsol's between the rest. Optical permittivities and Born charges are by perturbation theory, which VASP doesn't have for meta-GGAs. So each permittivity that is labelled r²SCAN+rVV10 has that functional's structure and forces, but PBEsol's optical part and Born charges on that structure. For fields of 1 MV/cm, the atoms are relaxed at fixed strain under the field's forces on their zero-field Born charges, with the symmetry that the field leaves. Gaps are on a finer mesh through Γ. A hybrid's is for the r²SCAN+rVV10 structure, as PBEsol's gap there plus the hybrid's change from it on a coarse mesh. The dielectric-dependent hybrid is PBE0 with its share of exact exchange set to 1 over PBEsol's mean optical permittivity there.", "definitions": "Permittivities are relative and at fixed strain, for one domain with classical ions at 0 K, and have no part from moving walls, hopping defects or carriers. a, b and c are the conventional axes of the ideal perovskite structure, as this cell deforms them. Where it shears them, values along a, b and c are along the three perpendicular directions that lie nearest to them. A mean is a third of the trace. A numerical range is for every force constant being 0.1 eV/Å² stiffer or softer, and a permittivity is given as over a value where a direction that carries a dipole is too flat to resolve. The permittivity between two fields is the change in electric displacement over the change in field, each applied to the relaxed cell. An axis's soft mode is the lowest transverse vibration that gives at least a tenth of the ions' permittivity along it, or else the one that gives most. Where several give about a tenth, a slight change in the forces can change which that is. Even with no strain, a film's plane can split equal vibrations, and so their share. A negative frequency is an imaginary one. A polar distortion is one that allows a polarisation which the ions on their ideal sites wouldn't, and may be only a dopant's off-centring. Shifts are from the nearest ideal sites, less the anions' mean shift. Their polarisation has no part from the electrons, and includes that of the atoms that move around a dopant or vacancy, which isn't ferroelectricity. Space groups hold within 0.012 Å, and coordinations are Hoppe's effective ones. A cell's framework is the bonds of the cations on Sn's sites, up to 1.3 times each one's mean length. The cell counts as its phase while it keeps most of the ideal framework's bonds, gains few others, and keeps roughly its shape, so it may be tilted, distorted, or rebuilt around a dopant.", "known_errors": ["Against measurements, where the first method is judged by marks that were set beforehand. In these checks alone, a cell with any polar distortion counts as having a 1/ε of 0, since none of the measured crystals is ferroelectric.", "1/ε of zirconates, hafnates, scandates and like perovskites at room temperature, in r²SCAN+rVV10, PBEsol and the LDA: 22 values are off by a mean 10%, 13% and 11%, or with signs −2.5%, −8% and −2.3% (mark 20%). That passes.", "1/ε between undoped oxides or their axes, in r²SCAN+rVV10, PBEsol and the LDA: 20 changes are off by 23%, 24% and 26% of their mean size (mark 50%); the sign is right in 20, 20 and 20 of 20 (mark 80%). That passes. Scored again afterwards, with each polar cell's own permittivity: 20 changes are off by 24%, 26% and 26% of their mean size; the sign is right in 20, 19 and 20 of 20.", "Anatase's soft mode under strain, with no measurement on strained rutile, in r²SCAN+rVV10, PBEsol and the LDA: 3 changes are off by 113%, 121% and 62% of their mean size (mark 50%); the sign is right in 3, 3 and 3 of 3 (mark 100%). That misses.", "The permittivity in a field has no check against measurements for such oxides.", "Undoped oxides' soft modes at room temperature, in r²SCAN+rVV10, PBEsol and the LDA: 11 values are off by a mean 17%, 27% and 15%, or with signs −14%, −27% and −9% (mark 15%). That misses.", "Lattice constants from rutile to RuO₂, IrO₂ and SnO₂, in r²SCAN+rVV10, PBEsol and the LDA: 6 changes are off by 10%, 17% and 16% of their mean size (mark 20%); the sign is right in 6, 6 and 6 of 6 (mark 100%). That passes.", "Undoped oxides' lattice constants at room temperature, in r²SCAN+rVV10, PBEsol and the LDA: 12 values are off by a mean 0.2%, 0.3% and 1.2%, or with signs −0.2%, −0.3% and −1.2% (mark 0.5%). That passes.", "Undoped oxides' optical permittivity, which for the first method is PBEsol's on its structure, in r²SCAN+rVV10, PBEsol and the LDA: 7 values are off by a mean 15%, 16% and 15%, or with signs 15%, 16% and 15% (mark 10%). That misses.", "Undoped oxides' gaps, mostly optical ones, in HSE06, the dielectric-dependent hybrid, r²SCAN+rVV10, PBEsol and the LDA: 18 values are off by a mean 8%, 6%, 29%, 42% and 40%, or with signs −2.6%, 3.0%, −29%, −42% and −40% (mark 10%); 11 changes are off by 38%, 20%, 38%, 48% and 43% of their mean size (mark 50%); the sign is right in 10, 11, 10, 9 and 10 of 11 (mark 80%). That passes.", "A ferroelectric cell's permittivity is that of one frozen domain. So a dopant or strain that makes it more polar can lower it here, and yet raise it at room temperature, by bringing the Curie point nearer. No such permittivity has a check against measurements.", "A finer k-mesh moved a soft mode's force constant by up to 0.1 eV/Å² in rutile, anatase and SrTiO₃, which is about 3% of a permittivity of 100, and 30% of one of 1,000. Equivalent axes can differ by as much. Four cases were repeated whole on finer meshes, which moved their gaps by under 1%.", "In the first 63 repeats in Quantum ESPRESSO, with other potentials, PBEsol's 1/ε differed by a median 3%. Soft crystals differed more: KTaO₃'s permittivity was about 330 here and 2,500 there, and BaO's 109 and 75.", "The learned potential slightly favours polar forms. Of the first 135 cells that were searched again from another seed, two ended lower, by 1 and 4 meV per formula unit. "], "static_permittivity_normal_to_the_film": {"r²SCAN+rVV10": 15.4, "PBEsol": 16.6, "LDA": 15.5}, "static_permittivity_along_a_b_c": {"r²SCAN+rVV10": [16.9, 16.9, 17.5], "PBEsol": [17.5, 17.5, 19.5], "LDA": [16.3, 16.3, 18.1]}, "mean_static_permittivity": {"r²SCAN+rVV10": 17.1, "PBEsol": 18.2, "LDA": 16.9}, "principal_static_permittivities": {"r²SCAN+rVV10": [15.3, 17.9, 18.1], "PBEsol": [16.4, 18.3, 19.9], "LDA": [15.3, 17.0, 18.5]}, "optical_permittivity_along_a_b_c": {"PBEsol on the r²SCAN+rVV10 structure": [4.57, 4.57, 4.56], "PBEsol": [4.62, 4.62, 4.61], "LDA": [4.48, 4.48, 4.47]}, "normal to the film": {"static_permittivity's_numerical_range": {"r²SCAN+rVV10": [15.2, 15.6], "PBEsol": [16.4, 16.9], "LDA": [15.3, 15.8]}, "permittivity_between_fields_of_±1_MV_per_cm": {"r²SCAN+rVV10": 15.5, "PBEsol": 16.6, "LDA": 15.5}, "polarisation_gained_in_each_field_uC_per_cm2": {"r²SCAN+rVV10": [1.28, 1.28], "PBEsol": [1.38, 1.38], "LDA": [1.28, 1.28]}, "energy_stored_in_each_field_J_per_cm3": {"r²SCAN+rVV10": [0.65, 0.65], "PBEsol": [0.69, 0.69], "LDA": [0.64, 0.64]}}, "soft_mode_along_a_b_c_per_cm": {"r²SCAN+rVV10": [143, 143, 138], "PBEsol": [144, 144, 117], "LDA": [151, 151, 136]}, "its_share_of_the_ions'_permittivity": {"r²SCAN+rVV10": [0.15, 0.15, 0.27], "PBEsol": [0.12, 0.12, 0.13], "LDA": [0.11, 0.11, 0.26]}, "the_cell's_lowest_and_highest_optical_vibration_per_cm": {"PBEsol": [92, 681]}, "gap_eV": {"r²SCAN+rVV10": 2.38, "PBEsol": 1.78, "LDA": 2.02, "HSE06": 3.31, "dielectric-dependent hybrid": 3.76}, "dielectric-dependent_hybrid's_share_of_exact_exchange": 0.219, "space_group": {"r²SCAN+rVV10": "P2_1/c", "PBEsol": "P2_1/c", "LDA": "P2_1/c"}, "a_b_c_A": {"r²SCAN+rVV10": [4.07, 4.07, 4.076], "PBEsol": [4.074, 4.074, 4.083], "LDA": [4.035, 4.035, 4.043]}, "angles_deg": {"r²SCAN+rVV10": [91.3, 91.3, 91.4], "PBEsol": [91.3, 91.3, 91.4], "LDA": [91.3, 91.3, 91.5]}, "volume_per_formula_unit_A3": {"r²SCAN+rVV10": 67.47, "PBEsol": 67.72, "LDA": 65.76}, "mean_polar_shift_of_Sn_along_a_b_c_A": {"r²SCAN+rVV10": [0.0, 0.0, 0.0], "PBEsol": [0.0, 0.0, 0.0], "LDA": [0.0, 0.0, 0.0]}, "mean_angle_at_the_anions_that_join_octahedra_deg": {"r²SCAN+rVV10": 158.0, "PBEsol": 155.8, "LDA": 155.6}, "as_a_film": {"normal_along_a_b_c": [0.58, 0.58, 0.58], "mean_stress_in_the_plane_GPa": {"r²SCAN+rVV10": 5.7, "PBEsol": 4.9, "LDA": 5.3}, "energy_over_the_stress-free_cell_meV_per_formula_unit": {"r²SCAN+rVV10": 47.0, "PBEsol": 40.1, "LDA": 41.4}}, "what_explains_them_in_r²SCAN+rVV10": {"by_element": {"Sr": {"mean_bond_A": 2.688, "shortest_bond_A": 2.526, "coordination": 8.3, "largest_shift_A": 0.19, "mean_PBEsol_born_charge_along_a_b_c_e": [2.53, 2.53, 2.5]}, "Sn": {"mean_bond_A": 2.074, "shortest_bond_A": 2.068, "coordination": 6.0, "largest_shift_A": 0.0, "mean_PBEsol_born_charge_along_a_b_c_e": [4.3, 4.3, 4.32]}, "O": {"largest_shift_A": 0.41, "mean_PBEsol_born_charge_along_a_b_c_e": [-2.28, -2.28, -2.27]}}, "framework's_bonds": {"ideal": 24, "lost": 0, "new": 0}, "valence_edge": {"over_the_mean_potential_at_the_oxygen_cores_eV": 121.81, "elements'_shares": {"O": 0.95}}, "conduction_edge": {"over_the_mean_potential_at_the_oxygen_cores_eV": 124.19, "elements'_shares": {"O": 0.51, "Sn": 0.45}}}, "changes": {"from": "perovskite SrSnO₃, as a (111) film at 0% biaxial strain", "1000 over the static permittivity normal to the film": {"r²SCAN+rVV10": 5.4, "PBEsol": 4.0, "LDA": 4.4, "methods_agree_on_the_sign": "yes"}, "1000 over the mean static permittivity": {"r²SCAN+rVV10": -3.9, "PBEsol": -3.1, "LDA": -3.0, "methods_agree_on_the_sign": "yes"}, "the permittivity between fields of ±1 MV/cm normal to the film": {"r²SCAN+rVV10": -1.4, "PBEsol": -1.2, "LDA": -1.1, "methods_agree_on_the_sign": "yes"}, "the gap, in eV": {"r²SCAN+rVV10": -0.29, "PBEsol": -0.22, "LDA": -0.24, "HSE06": -0.32, "dielectric-dependent hybrid": -0.38, "methods_agree_on_the_sign": "yes"}}, "r²SCAN+rVV10_structure": {"cell_A": [[4.021, 4.021, -0.085], [4.118, -4.118, 0.0], [0.097, 0.097, -8.151]], "fractional_positions": {"Sr": "0.9923 0.9686 0.4980; 0.0077 0.0314 0.0020; 0.5077 0.4686 0.5020; 0.4923 0.5314 0.9980", "Sn": "0.0000 0.5000 0.7500; 0.0000 0.5000 0.2500; 0.5000 0.0000 0.7500; 0.5000 0.0000 0.2500", "O": "0.0663 0.5157 0.4993; 0.9337 0.4843 0.0007; 0.2850 0.2844 0.7853; 0.4337 0.0157 0.5007; 0.2848 0.2829 0.2147; 0.5663 0.9843 0.9993; 0.2152 0.7829 0.7853; 0.2150 0.7844 0.2147; 0.7848 0.2171 0.7147; 0.7150 0.7156 0.7147; 0.7850 0.2156 0.2853; 0.7152 0.7171 0.2853"}}, "run_times": ["a search with the learned potential PET-MAD, 2 runs (20 atoms): 46 to 63 s each on 16 vCPUs (Intel Xeon).", "PBEsol relaxation in VASP, 6 runs (20 atoms): 144 to 254 s each on 16 vCPUs (AMD EPYC, Intel Xeon).", "PBEsol forces on displaced atoms in VASP, 5 runs (20 atoms): 566 to 1,072 s each on 16 vCPUs (AMD EPYC, Intel Xeon).", "r²SCAN+rVV10 relaxation in VASP, 2 runs (20 atoms): 648 to 1,779 s each on 16 vCPUs (AMD EPYC).", "PBEsol permittivity and Born charges by perturbation theory in VASP, 3 runs (20 atoms): 2,207 to 2,349 s each on 16 vCPUs (AMD EPYC).", "r²SCAN+rVV10 forces on displaced atoms in VASP, 6 runs (20 atoms): 474 to 982 s each on 16 vCPUs (AMD EPYC).", "r²SCAN+rVV10 relaxation under constant forces in VASP (20 atoms): 982 s on 16 vCPUs (AMD EPYC).", "r²SCAN+rVV10 levels on a fine mesh in VASP (20 atoms): 278 s on 16 vCPUs (AMD EPYC).", "PBEsol relaxation under constant forces in VASP (20 atoms): 214 s on 16 vCPUs (AMD EPYC).", "PBEsol levels on a fine mesh in VASP, 3 runs (20 atoms): 168 to 277 s each on 16 vCPUs (AMD EPYC, Intel Xeon).", "LDA relaxation in VASP, 2 runs (20 atoms): 198 to 261 s each on 16 vCPUs (AMD EPYC).", "LDA forces on displaced atoms in VASP, 4 runs (20 atoms): 195 to 669 s each on 16 vCPUs (AMD EPYC).", "LDA permittivity and Born charges by perturbation theory in VASP (20 atoms): 1,986 s on 16 vCPUs (AMD EPYC).", "LDA relaxation under constant forces in VASP (20 atoms): 153 s on 16 vCPUs (Intel Xeon).", "LDA levels on a fine mesh in VASP (20 atoms): 106 s on 16 vCPUs (Intel Xeon).", "HSE06 single point in VASP, 2 runs (20 atoms): 510 to 765 s each on 32 vCPUs (Intel Xeon).", "dielectric-dependent hybrid single point in VASP (20 atoms): 693 s on 32 vCPUs (AMD EPYC)."]}